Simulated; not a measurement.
{"formula": "Ba3Au2In4", "space_group": "C2/m", "property": "relaxed structure and formation energy", "method": {"name": "r²SCAN", "program": "dft", "known_error": "On alloys and other crystals with few anions or none in our tests, it missed measured formation enthalpies by 0.05 eV per atom and volumes by 1.5% on average. Its competing phases and elements may have used any of our builds. Put on one zero, their energies agreed within 0.13 meV per atom in nine of ten, but about one magnetic run in fifty ended in another state."}, "notes": ["A learned potential took the relaxation's first steps, and DFT finished it. No distortion of lower symmetry was looked for, except any that an order of spins or orbitals brings, so the crystal may be unstable against one.", "The values with spin–orbit coupling rest on a further run, with no atom moved. All the others leave it out.", "The hull is built from a list of measured and predicted phases of these elements, in the same method. Most of those were relaxed by a learned potential and then loosely by DFT, which in a few left the potential's cell as it was.", "In our tests the cohesive energies of 22 transition metals missed by 0.4 eV per atom on average, and a compound carries its elements' errors in proportion.", "The states at the Fermi level are averaged over about 0.1 eV.", "A label such as Ba1 counts that element's sites, in the structure's order.", "The formation energy is relative to bcc Ba, fcc Au and tetragonal In.", "Our list of phases has no other structure of this formula, so none was compared."], "values": {"formation_energy_eV_per_atom": -0.673, "energy_above_hull_meV_per_atom": 36, "cohesive_energy_eV_per_atom": 3.18, "band_gap_eV": 0.0, "states_at_fermi_level_per_eV_per_atom": 0.64, "unenhanced_sommerfeld_coefficient_mJ_per_K2_per_mol_of_atoms": 1.5, "density_g_per_cm3": 7.5, "volume_Å3_per_atom": 31.14, "magnetic_order": "none", "formation_energy_with_spin_orbit_eV_per_atom": -0.675, "band_gap_with_spin_orbit_eV": 0.0, "states_at_fermi_level_with_spin_orbit_per_eV_per_atom": 0.63, "dimensions_of_bonding": 3, "is_polar": false, "nearest_neighbours_Å": {"Au–In": 2.91, "Ba–In": 3.4, "Ba–Au": 3.41}, "neighbours": {"Ba1": "8 In (2 at 3.40, 2 at 3.54 and 4 at 3.79 Å) and 4 Au at 3.48 Å", "Ba2": "4 Au (1 at 3.41, 2 at 3.50 and 1 at 3.97 Å) and 7 In at 3.51 to 3.78 Å", "Au": "3 In (2 at 2.91 and 1 at 2.99 Å) and 6 Ba (5 at 3.41 to 3.50 and 1 at 3.97 Å)", "In1": "2 Au at 2.91 Å, 2 In at 3.06 and 3.38 Å and 6 Ba at 3.40 to 3.78 Å", "In2": "1 Au at 2.99 Å, 3 In (2 at 3.01 and 1 at 3.38 Å) and 5 Ba (2 at 3.53, 1 at 3.54 and 2 at 3.79 Å)"}, "lowest_mixture_of_other_formulas": [{"formula": "BaIn2", "space_group": "Imma", "share_of_atoms": 0.667, "formation_energy_eV_per_atom": -0.655, "structure_is_from": "the Materials Project"}, {"formula": "BaAu2", "space_group": "P6/mmm", "share_of_atoms": 0.333, "formation_energy_eV_per_atom": -0.816, "structure_is_from": "the Materials Project"}], "energy_above_that_mixture_meV_per_atom": 36}, "structure": {"cell": {"a": 12.435, "b": 4.909, "c": 9.842, "beta": 111.12}, "sites": [["Ba", "2a", 0, 0, 0], ["Ba", "4i", 0.3137, 0, 0.3625], ["Au", "4i", 0.4017, 0, 0.7329], ["In", "4i", 0.0122, 0, 0.3509], ["In", "4i", 0.2525, 0, 0.9129]], "relaxed_in": "r²SCAN", "before_relaxation": {"source": "a calculated one from the Alexandria database", "space_group": "C2/m", "cell": {"a": 12.476, "b": 4.981, "c": 9.915, "beta": 111.12}, "sites": [["Ba", "2a", 0, 0, 0], ["Ba", "4i", 0.3152, 0, 0.3609], ["Au", "4i", 0.4023, 0, 0.7333], ["In", "4i", 0.0152, 0, 0.3529], ["In", "4i", 0.2545, 0, 0.9143]]}}, "notes_on_the_results": {"notes": ["The relaxed crystal is itself among the listed phases, one from Alexandria.", "No moments survive from a start with parallel spins."]}, "run_times": {"relaxation_and_ground_state": ["The learned potential PET-MAD, first guess at the structure, which DFT may not use (9 atoms): 11 s on 4 vCPUs (AMD EPYC).", "r²SCAN single point, 2 runs (9 atoms): 12 s (120 k-points, light settings) and 15 s (30 k-points, spin-polarised) on 4 vCPUs (AMD EPYC).", "r²SCAN single point, 2 runs (9 atoms): 9 s (120 k-points, spin-polarised, light settings) and 13 s (375 k-points) on 16 vCPUs (AMD EPYC).", "r²SCAN relaxation (9 atoms, 144 k-points, 5 steps): 15 s on 16 vCPUs (AMD EPYC).", "r²SCAN single point with band energies (9 atoms, 180 k-points, bands at 229 k-points): 25 s on 16 vCPUs (AMD EPYC).", "r²SCAN single point with density of states (9 atoms, 81 k-points, 648-point k-mesh for the density of states): 12 s on 16 vCPUs (AMD EPYC).", "r²SCAN+SOC single point with density of states (9 atoms, 81 k-points, 648-point k-mesh for the density of states): 47 s on 16 vCPUs (AMD EPYC).", "Together these used 35 vCPU-minutes."]}}